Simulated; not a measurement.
{"molecule": "Mn(OH)(CO)3", "what": "The cross section and rate for the ionisation of tricarbonyl(hydroxo)manganese by electrons, with its polarisability, in the gas", "formula": "C3HMnO4", "ligands": {"OH": "hydroxo", "CO": "carbonyl"}, "about": "Each species is calculated as one molecule in vacuum, in its lowest form found. Molecules are chosen to fill series, and some have never been made.", "series": ["The ions of Mn(CO)3X, in the gas"], "method": {"structure": "The lowest form found of the neutral, a singlet, from starts that the learned potential OrbMol-v2 proposed. It was relaxed in ωB97X-D3(BJ), in PySCF.", "cross_section": "The binary-encounter-Bethe (BEB) model of Kim and Rudd (Phys. Rev. A 50, 3954), a formula with no fitted constant, on the binding and kinetic energies of Hartree–Fock orbitals from PySCF 2.15.1. Those are in def2-TZVP. The level with the largest share (55%) of the orbital that ωB97X-D3(BJ)'s ion lacks is moved to ωB97M-V's vertical ionisation energy, as is any that lies above that, and the others keep Hartree–Fock's energies, which are often too deep. The rates depend strongly on those levels, so they're rougher than the peak. It's the total over all the ions that a collision gives, but leaves out excitation followed by autoionisation. Orbitals of like energies are listed together. Atoms beyond Ne have that basis uncontracted, and SBKJC core potentials, after Huo and Kim (Chem. Phys. Lett. 319, 576). Ionisation from those cores is left out.", "on_G₀W₀'s_levels": "The same sum, on ωB97X-D3(BJ)'s orbitals in that basis, with their binding energies from PySCF's G₀W₀ (density-fitted, by analytic continuation), and with no level moved. Each estimates a band of the photoelectron spectrum, without spin–orbit coupling, though beyond about 20 eV a real band often breaks up into satellites. Levels that DFT puts deeper than 40 eV only keep DFT's energies, and are marked so. A level's make-up is Löwdin's, in the free atoms' orbitals.", "dipole_and_polarisability": "ωB97M-V without its VV10 term, in PySCF, with all electrons in x2c-TZVPPall and diffuse functions. The polarisability is the electronic part alone, from the dipole in small static fields."}, "checks_against_measurements": ["On 1 measured peak cross section of a transition metal's compound, BEB on Hartree–Fock's levels is off by 0.30 Å² (2.0%), but that is too few to judge. BEB on G₀W₀'s levels is off by 9.7%.", "The rates, and the cross sections away from the peak, aren't checked.", "On 23 measured first photoelectron bands of transition metals' compounds (mostly closed shells), G₀W₀ is off by a mean of 0.25 eV (2.6%) and at most 0.7 eV, which passes the limit of 5% that was set beforehand. Their deeper levels aren't checked.", "On 16 measured polarisabilities (of hydrides, halides, three metallocenes and OsO4), ωB97M-V is off by a mean of 0.31 Å³ (3.6%), which passes the limit of 6% that was set beforehand, as do its trends. It had no case like this one, so this counts as unchecked."], "doubts": ["Some of these results are doubtful; see the notes after them."], "vertical_ionisation_energy_eV": {"ωB97M-V": 8.69, "PBE0-D3(BJ)": 8.8, "r²SCAN-D4": 8.95, "B2GP-PLYP-D3(BJ)": 9.57, "CCSD(T)": 8.98}, "Hartree–Fock_orbitals_[binding_eV,kinetic_eV,electrons]": [[10.1, 105.2, 2], [11.4, 118.4, 2, "moved to the ionisation energy"], [11.6, 119.7, 2], [13.2, 77.5, 2], [13.5, 80.4, 2], [16.8, 58.2, 4], [17.6, 54.4, 6], [18.1, 54.8, 8], [19.6, 53.9, 2], [22.1, 71.2, 4], [23.0, 59.3, 2], [34.4, 74.6, 2], [41.4, 77.6, 6], [68.0, 93.3, 6], [105.8, 51.0, 2], [309.8, 436.1, 6], [561.3, 794.4, 8]], "BEB_cross_section_Å²": {"10 eV": 0.0911, "12 eV": 0.354, "15 eV": 0.95, "20 eV": 2.49, "30 eV": 6.26, "50 eV": 10.2, "70 eV": 11.8, "100 eV": 12.4, "200 eV": 11.1, "500 eV": 7.19, "1000 eV": 4.55}, "its_peak": {"eV": 104, "Å²": 12.4}, "BEB_rate_coefficient_for_Maxwellian_electrons_m³_per_s": {"kT = 2 eV": {"value": 1.9e-16, "with_the_methods'_highest_and_lowest_ionisation_energies": [1.5e-16, 1.9e-16]}, "kT = 3 eV": {"value": 1.5e-15, "with_the_methods'_highest_and_lowest_ionisation_energies": [1.3e-15, 1.5e-15]}, "kT = 5 eV": {"value": 1e-14, "with_the_methods'_highest_and_lowest_ionisation_energies": [9.4e-15, 1e-14]}, "kT = 10 eV": {"value": 6.2e-14, "with_the_methods'_highest_and_lowest_ionisation_energies": [6e-14, 6.2e-14]}}, "on_G₀W₀'s_levels": {"G₀W₀_levels_[binding_eV,kinetic_eV,electrons,make-up]": [[8.8, 111.7, 2, "58% Mn 3d, 25% O 2p"], [8.9, 126.1, 4, "70% Mn 3d, 22% O 2p"], [11.9, 66.2, 4, "84% O 2p"], [14.8, 66.0, 4, "32% O 2p, 26% C 2s"], [15.9, 55.8, 8, "62% O 2p, 28% C 2p"], [16.3, 54.3, 6, "58% O 2p, 30% C 2p"], [17.3, 63.3, 2, "64% O 2p"], [19.0, 71.8, 4, "53% O 2p, 20% O 2s"], [19.7, 56.0, 2, "31% C 2s, 27% O 2p"], [30.0, 75.9, 2, "77% O 2s"], [34.9, 78.7, 6, "57% O 2s"], [59.0, 93.1, 6, "98% Mn 3p", "DFT's"], [91.7, 50.8, 2, "95% Mn 3s", "DFT's"], [283.1, 435.4, 6, "99% C 1s", "DFT's"], [524.7, 793.7, 8, "100% O 1s", "DFT's"]], "BEB_cross_section_Å²": {"10 eV": 0.229, "12 eV": 0.649, "15 eV": 1.54, "20 eV": 4.03, "30 eV": 8.52, "50 eV": 12.9, "70 eV": 14.5, "100 eV": 15.0, "200 eV": 13.1, "500 eV": 8.39, "1000 eV": 5.27}, "its_peak": {"eV": 97, "Å²": 15.0}, "BEB_rate_coefficient_for_Maxwellian_electrons_m³_per_s": {"kT = 2 eV": 3.5e-16, "kT = 3 eV": 2.5e-15, "kT = 5 eV": 1.6e-14, "kT = 10 eV": 8.6e-14}, "agreement": "Its first level, at 8.76 eV, is 1% above ωB97M-V's vertical ionisation energy. Its peak is 21% above that on Hartree–Fock's levels, and its rate at kT = 3 eV is 69% above theirs."}, "in_ωB97M-V": {"dipole_moment_D": 1.25, "mean_polarisability_Å³": 11.6}, "atoms_in_ωB97X-D3(BJ)_Å": "Mn 0.000 0.000 0.000; O -0.586 0.596 1.522; H -0.693 0.680 2.468; C 1.072 0.826 -1.196; O 1.762 1.374 -1.919; C 1.127 -1.393 0.062; O 1.843 -2.278 0.128; C -0.900 -0.780 -1.359; O -1.498 -1.284 -2.189", "notes_on_the_results": {"doubts": ["The double hybrid lies 0.63 eV outside the other functionals' range for the vertical ionisation energy. Either side may be wrong, as where one determinant describes a species badly."]}, "run_times": ["ωB97X-D3(BJ) relaxations of a neutral species, with its vibrations, and its single points in four functionals and with spin–orbit coupling, and its ions at that structure, its Hartree–Fock orbitals and its dipole in small fields, in PySCF (9 atoms): 944 s on 8 vCPUs (Intel Xeon).", "ωB97X-D3(BJ) single points of a neutral and its cation, with the neutral's Hartree–Fock orbitals and G0W0 levels, in PySCF (9 atoms): 170 s on 4 vCPUs (AMD EPYC)."]}